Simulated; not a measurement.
{"formula": "BaBe8As6", "space_group": "R-3", "property": "effective masses", "method": {"name": "r²SCAN without spin–orbit coupling or phonons, as the bare bands' conductivity masses, averaged over each edge's carriers at 300 K", "program": "The DFT code and BoltzTraP2 26.3.1", "known_error": "In our tests against HSE06 with spin–orbit coupling, r²SCAN's mean masses were 8% off for the electrons of 12 semiconductors and 13% off for the holes of nine, which were mostly too light."}, "notes": ["A carrier's mass is the harmonic mean over directions.", "The distance to the next band is the least at one k-point, among the states within 0.1 eV of the edge.", "Spin–orbit coupling splits a degenerate valence top, and can make the holes' density-of-states mass lighter.", "Coordinates of k are in the reciprocal axes of the conventional cell."], "values": {"electron_mass_mₑ": 0.59, "electron_masses_by_direction_mₑ": {"in the ab plane": 0.79, "along c": 0.4}, "electron_density_of_states_mass_mₑ": 1.5, "effective_density_of_conduction_states_at_300_K_per_cm3": 4.7e+19, "conduction_bottom_at": "zone-boundary point k = (0.5, 0.5, 0)", "distance_to_the_next_conduction_band_eV": 1.1, "hole_mass_mₑ": 0.41, "hole_masses_by_direction_mₑ": {"in the ab plane": 0.32, "along c": 0.91}, "hole_density_of_states_mass_mₑ": 1.2, "effective_density_of_valence_states_at_300_K_per_cm3": 3.4e+19, "valence_top_at": "Γ", "distance_to_the_next_valence_band_eV": 0.0}, "structure": {"cell": {"a": 9.737, "c": 9.759}, "sites": [["Ba", "3a", 0, 0, 0], ["Be", "6c", 0, 0, 0.3317], ["Be", "18f", 0.056, 0.2485, 0.4233], ["As", "18f", 0.053, 0.2458, 0.6595]], "relaxed_in": "r²SCAN", "starting_structure": "a calculated one from the Alexandria database"}, "ground_state": {"method": "r²SCAN", "program": "dft", "energy_above_hull_meV_per_atom": 71, "magnetic_order": "none"}, "notes_on_the_results": {"notes": ["Two bands meet at the valence top, to within 5 meV.", "The remaining notes are on the crystal's structure and ground state.", "At its size, the gap in r²SCAN is typically 20 to 40% too narrow, by our tests, and can be under half the real one."]}, "run_times": {"this_property": ["r²SCAN single point with band energies, 6 runs (15 atoms, 100 k-points): from 6 s (bands at 46 k-points) to 30 s (bands at 225 k-points) on 16 vCPUs (Intel Xeon), summing to 2.2 min.", "BoltzTraP2, band interpolation and Boltzmann transport (15 atoms, 3 bands, 779 irreducible k-points): 30 s on 4 vCPUs (AMD EPYC).", "Together these used 38 vCPU-minutes."]}}